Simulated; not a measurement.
{"property": "adsorption energy", "adsorbate": "CF2", "adsorbate_name": "difluorocarbene", "adsorbate_formula": "CF2", "surface": "bare RuAl(110)", "series": ["Adsorption of CFx on bare RuAl(110), changing the number of F", "Adsorption of CF2 on bare silicides and aluminides, changing the compound"], "definition": "The energy of the slab with one adsorbate, less those of the relaxed clean slab and the free adsorbate, so that a negative one means binding. It has no zero-point, thermal or spin–orbit term.", "method": "Plane-wave PAW DFT, with a dipole correction and Gaussian smearing of 0.2 eV, extrapolated to none. r²SCAN+rVV10 relaxed the slabs at a cutoff of 570 eV with a shifted 2×2 mesh, and their energies are single points with a Γ-centred 3×3 mesh. rev-vdW-DF2 and vdW-DF2 each relaxed the lowest structure and its references again, with no search of its own (so a looser form may be lower in it) and with the slab scaled to its own lattice, at 510 eV (570 for vdW-DF2). The free adsorbate is in a box, at Γ with 0.01 eV of smearing. The DFT code's cutoffs are the middle of a smooth edge, and its single points have its search for lower electronic states. The slab's runs have no spin, though r²SCAN+rVV10 would lower the clean one's free energy at this smearing by 0.04 eV by making it magnetic, which is probably an artefact.", "slab": "The slab was cut from the bulk crystal, with 4 atomic layers. The lowest 2 are held at the bulk's places. Its cell has 32 Ru and 32 Al, and one adsorbate on one side, which is 1.00 per nm².", "search": "The learned potential PET-MAD with D3 and another learned potential proposed poses from 208 starts and 24 further moves. DFT took a few steps in 12 trials, and went on to relax 3. The search was for the whole molecule, and didn't look for its reactions, whose products may lie much lower. Starts were put in contact, so a barrier may lie between the gas and a structure here.", "known_errors": "Against 21 measured energies of atoms, CH₃, CO and NO on late transition metals, most at a higher coverage than ours, r²SCAN+rVV10 failed our check. It missed them by 0.55 eV on average (23% of their mean), always binding too strongly, and changes between like cases by 0.14 eV (38%). The other methods' errors in the energies were 20% in rev-vdW-DF2, 8% in vdW-DF2 and 8% in RPBE. For CO and NO alone r²SCAN+rVV10's error was 51%, and it put CO on another site on 4 of 5 metals where it is measured on top. None of those adsorbates had F. Against the RPA on its own structures, on Cu, Ru, Mo and TiN, r²SCAN+rVV10 bound molecules more strongly by 0.42 eV on average (44%, in 38 cases), and atoms and radicals by 0.45 eV (12%, in 17). rev-vdW-DF2 did so by 21% and 13%. In 70 random cases, two searches that were at least as thorough as this one differed by over 0.05 eV in five (by up to 1.2 eV, or about 50%), and in a sixth only one of them found a minimum with the molecule whole. So a lower structure is missed in a few per cent or more. In 25 cases, 1.3 to 2 times the area moved the energy by 0.02 eV on average (1%), and 0.19 at most. On ten metallic faces two more held layers moved CO's and O's energies by 0.06 eV on average (2%), and by 0.13 at most.", "adsorption_energy_eV": {"r²SCAN+rVV10": -3.11, "rev-vdW-DF2": -2.89, "vdW-DF2": -2.28}, "agreement": "The 3 functionals agree on the sign. They span 0.83 eV, or 27% of r²SCAN+rVV10's value.", "lower_product_from_another_start": {"about": "So in r²SCAN+rVV10 the whole adsorbate is at best metastable. The barrier to this wasn't calculated and may be high, and other products may lie lower.", "binding": "It is split into CF (bonded to the surface's Ru) and F (bonded to the surface's Al). Within the adsorbate 1 C–F bond opened.", "energy_from_the_same_zero_eV": {"r²SCAN+rVV10": -4.7, "rev-vdW-DF2": -4.33, "vdW-DF2": -3.88}}, "in_r²SCAN+rVV10": {"geometry": {"about": "A bond here is a distance within 0.4 Å of the sum of two covalent radii, or 0.3 Å with H.", "binding": "Its C is bonded to 2 Ru of the surface.", "bonds_to_the_surface": {"adsorbate C (which had bonds to 2 F) to surface Ru": {"ang": [2.03, 2.04], "bond_index_ICOBI": [0.72, 0.71]}}, "height_of_its_lowest_C_over_the_outermost_Al_and_Ru_ang": 1.52, "its_most_changed_bonds_free_and_adsorbed_ang": {"C–F": [[1.305, 1.39], [1.305, 1.388]]}, "angles_free_and_adsorbed_deg": {"at its bonded C": [[104.5], [101.6]]}, "largest_move_in_the_slab_but_for_H_ang": {"Ru": 0.12}, "shortest_distance_to_its_periodic_images_ang": 8.64}, "parts_of_the_energy_eV": {"straining_the_slab": 0.18, "straining_the_adsorbate": 0.26, "joining_the_two_in_those_shapes": -3.55}, "rVV10's_term_within_the_whole_eV": -0.2, "bader_charges_e": {"net_on_the_adsorbate's_atoms": -0.62, "at_its_closest_bonds_before_and_after": {"adsorbate C (which had bonds to 2 F)": [1.37, 0.72], "surface Ru": [-1.84, -1.34]}}, "dipole_of_the_free_adsorbate_debye": 0.68, "work_function_clean_and_covered_eV": [4.82, 5.13], "d_band_centre_of_the_clean_site_from_the_fermi_level_eV": {"Ru": -0.92}, "vibrations": {"about": "Harmonic and unscaled. The slab is fixed. Modes against the surface are rough, and those under 100 cm⁻¹ aren't listed.", "free_per_cm": [1214, 1086, 669], "adsorbed_per_cm": [943, 856, 579, 488, 265, 236, 152, 132], "change_of_zero_point_energy_on_adsorption_eV": 0.04}, "other_relaxed_structures": [{"binding": "Its C is bonded to 1 Ru of the surface.", "closest_bonds": ["adsorbate C (which had bonds to 2 F) to surface Ru, 1.90 Å"], "energy_from_the_same_zero_eV": -2.85}], "structure": {"about": "In Å, from the slab's nearest atom, with z along the outward normal.", "cell_ang": [[11.907, 0.0, 0.0], [-5.954, 8.42, 0.0], [0.0, 0.0, 23.0]], "adsorbate": ["C 1.46 0.00 1.42", "F 1.47 1.07 2.30", "F 1.46 -1.08 2.29"], "nearest_atoms_of_the_slab": ["Ru 0.00 0.00 0.00", "Ru 2.92 0.00 0.00", "Al 1.47 -2.17 -0.15", "Al 1.46 2.17 -0.15", "Al 1.46 0.00 -2.17", "Al 4.43 -2.12 -0.12", "Al -1.51 -2.12 -0.12", "Al -1.51 2.12 -0.12", "Al 4.43 2.12 -0.12", "Ru -0.03 -4.23 -0.12"]}}, "as_the_other_functionals_relaxed_it": {"rev-vdW-DF2": {"lattice_longer_by_percent": 0.5, "bond_from_its_C_to_Ru_ang": 2.05}, "vdW-DF2": {"lattice_longer_by_percent": 2.7, "bond_from_its_C_to_Ru_ang": 2.09}}, "orbital_levels_from_the_vacuum_eV": {"about": "An empty level within 1.2 eV of the vacuum is left out.", "r²SCAN+rVV10": {"free_adsorbate": {"highest_filled": -7.59, "lowest_empty": -3.33}}}, "runs_below": "They are those on the slab with its adsorbate, and any that ran out of memory. The references' had like inputs, and are left out with their warnings. The first steps were stopped after six on purpose, which the DFT code can call a failure.", "run_times": ["relaxations with a learned potential, and not DFT (67 atoms): 31 s on one shared H100.", "search for poses with the learned potential PET-MAD-S 1.6.0 and D3 (67 atoms): 430 s on 16 vCPUs (AMD EPYC).", "r²SCAN+rVV10 first steps from several poses in the DFT code, 4 runs (67 atoms): 215 to 453 s each on 8 vCPUs (AMD EPYC, Intel Xeon).", "r²SCAN+rVV10 relaxation, 2 runs (67 atoms): 87 to 125 s each on 8 vCPUs (AMD EPYC, Intel Xeon).", "r²SCAN+rVV10 forces at displaced structures, for vibrations, in the DFT code (67 atoms): 830 s on 8 vCPUs (Intel Xeon).", "r²SCAN+rVV10 single point, 3 runs (67 atoms): 168 to 362 s each on 8 vCPUs (AMD EPYC).", "rev-vdW-DF2 relaxation, 2 runs (67 atoms): 47 to 132 s each on 8 vCPUs (AMD EPYC).", "rev-vdW-DF2 single point, 2 runs (67 atoms): 50 to 136 s each on 8 vCPUs (AMD EPYC, Intel Xeon).", "vdW-DF2 relaxation, 2 runs (67 atoms): 118 to 275 s each on 8 vCPUs (Intel Xeon).", "vdW-DF2 single point, 2 runs (67 atoms): 48 to 88 s each on 8 vCPUs (AMD EPYC, Intel Xeon)."]}